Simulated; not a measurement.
{"formula": "Sc", "space_group": "P6_3/mmc", "property": "relaxed structure and ground state", "method": {"name": "r²SCAN0", "program": "dft", "in_general": "The crystal is relaxed with density functional theory in a plane-wave PAW code, using r²SCAN0, a hybrid of r²SCAN with a quarter of exact exchange, with spin. DFT starts from a learned potential's guess (PET-MAD or PET-OMat) where that lies near the starting structure, and from the starting structure too where the guess goes far. A few collinear magnetic orders are tried wherever a moment survives, and the relaxation keeps the starting symmetry unless such an order lowers it. All this is at 0 K, for perfectly ordered crystals, without zero-point energy, spin–orbit coupling, a Hubbard U or long-range dispersion forces. Here r²SCAN relaxes each crystal first and searches its magnetic orders. r²SCAN0 then relaxes it again on a coarser k-mesh, and its energy is corrected to the usual mesh by the change that r²SCAN shows between the two. In HSE06, where we tested it, that leaves an error of about 2 meV per atom in an insulator, and up to 20 in a metal. Where both functionals give a crystal no moments and a gap of over 0.15 eV, and r²SCAN shows that the coarser mesh displaces its structure, that is corrected in the same way.", "caveats": ["In a magnetic alloy or element, r²SCAN0 has several states of the d orbitals, and one of lower symmetry may lie below this one. In our tests in HSE06 one did in four of eight such metals, by 0.04 to 0.21 eV per atom. Opposed spins can themselves lower the symmetry and reach such a state, so the difference between the two orders may be off by as much."]}, "notes": ["In a magnetic alloy or element, r²SCAN0 has several states of the d orbitals, and one of lower symmetry may lie below this one. In our tests in HSE06 one did in four of eight such metals, by 0.04 to 0.21 eV per atom. Opposed spins can themselves lower the symmetry and reach such a state, so the difference between the two orders may be off by as much.", "r²SCAN0 began from r²SCAN's result, and ran on a coarser k-mesh. Its energy is corrected to the usual mesh by the change that r²SCAN shows between the two, which in a metal leaves it uncertain by 5 to 20 meV per atom."], "structure": {"cell": {"a": 3.29, "c": 5.355}, "sites": [["Sc", "2c", "1/3", "2/3", 0.25]], "relaxed_in": "r²SCAN0", "starting_structure": "a measured one from the Crystallography Open Database", "before_relaxation": {"space_group": "P6_3/mmc", "cell": {"a": 3.309, "c": 5.268}, "sites": [["Sc", "2c", "1/3", "2/3", 0.25]]}}, "values": {"volume_Å3_per_atom": 25.09, "density_g_per_cm3": 2.97, "formation_energy_eV_per_atom": 0.0, "band_gap_eV": 0.0, "magnetic_order": "ferromagnetic", "net_spin_moment_μB_per_formula_unit": 0.75, "largest_atomic_spin_moment_μB": 0.5}, "measured": ["Measured at an unlisted temperature: a = 3.309 Å and c = 5.268 Å (Saw et al., Physical Review B, 1983; COD 9011704). The relaxed volume is 0.5% larger."], "notes_on_the_results": {"notes": ["Relaxed Sc: space group P6_3/mmc, 2 atoms in the primitive cell, 25.09 Å³ per atom, 2.97 g/cm³", "Neighbours: Sc has 12 Sc (6 at 3.28 and 6 at 3.29 Å) [anticuboctahedron].", "Formation energy: 0.000 eV per atom, from hcp Sc (space group P6_3/mmc, ferromagnetic in the lowest state that our search found in r²SCAN0, unlike the real metal).", "Magnetism: ferromagnetic, with a net moment of 0.75 μB per formula unit (μ₀M = 0.350 T). The moments within atomic spheres, whose radii are about 0.4 of each atom's shortest bond and so grow with it, are Sc 0.50 μB. r²SCAN searched the magnetic orders from eight collinear starts, and its best with opposed spins was then relaxed in r²SCAN0 too. In r²SCAN0 that lies 14.5 meV per Sc above parallel spins, give or take 20 on these k-meshes, which is too little to rank them. In r²SCAN itself, the best order with opposed spins lies 13.5 meV per Sc above parallel spins.", "r²SCAN had relaxed the crystal to 24.95 Å³ per atom.", "Band gap (r²SCAN0): none, so it is a metal."]}, "run_times": {"this_calculation": ["r²SCAN single point, 13 runs: from 2 s (2 atoms, 245 k-points, spin-polarised) to 26 s (4 atoms, 576 k-points, spin-polarised) on 4 vCPUs, summing to 2.6 min.", "r²SCAN single point, 3 runs (spin-polarised): from 18 s (4 atoms, 784 k-points, light settings) to 1.8 min (4 atoms, 2,800 k-points) on 16 vCPUs, summing to 2.7 min.", "r²SCAN relaxation (2 atoms, 2,250 k-points, spin-polarised, 4 steps): 19 s on 4 vCPUs (AMD EPYC).", "r²SCAN relaxation, 4 runs (spin-polarised): from 12 s (4 atoms, 484 k-points, 4 steps) to 18 s (4 atoms, 2,800 k-points, 3 steps) on 16 vCPUs, summing to 60 s.", "r²SCAN0 single point, 2 runs (spin-polarised): 81 s (2 atoms, 1,152 k-points) and 4.5 min (4 atoms, 576 k-points) on 16 vCPUs (AMD EPYC).", "r²SCAN0 relaxation, 2 runs (spin-polarised, 4 steps): 3.4 min (2 atoms, 1,152 k-points) and 9.8 min (4 atoms, 576 k-points) on 16 vCPUs (AMD EPYC).", "Together these used 6.3 vCPU-hours."]}}